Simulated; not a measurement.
{"material": "amorphous Al₂Si₂O₇ on 4H-SiC", "family": "amorphous insulators on GaN and silicon carbide", "design": {"channel": "4H-SiC", "host": "Al", "guest": "Si", "share": 0.5, "nitrogen": 0}, "what": "one periodic stack of amorphous Al₂Si₂O₇ and 4H-SiC(0001), with two interfaces", "formula": "Al20C120H24O82Si140", "method": "Quenched from the melt with the learned potential PET-MAD, and partly relaxed in r²SCAN with the channel's inner planes held. The barriers use this stack's line-up, HSE06 edges for the channel, and dielectric-dependent PBE0 edges for the vibrating glass. The channel is two mirrored halves, whose backs are capped with hydrogen and face each other across a gap.", "check_against_measurements": {"summary": "Barriers for holes were compared with 18 photoemission values from three groups, mostly of simple oxides on GaN. A change of insulator within one group's values was 0.63 eV off, against 1.03 eV for predicting no change, but among the metal oxides alone it was hardly better than predicting no change. Barriers for electrons failed the same check (1.6 eV off, no better than no change), and oxynitrides, the interface's own dipole and the other properties are unchecked.", "properties": {"barrier for holes": {"bar": "missed, with an error in a change of 0.63 eV, where 0.5 was allowed and predicting no change gives 1.03", "least_change_taken_as_resolved": "0.65 eV"}}, "failed": {"barrier for electrons": "an error in a change of 1.63 eV, against a bar of 0.50 and 1.60 for predicting no change"}}, "known_limit": "Against 12 measured cases on GaN and SiC, ten of this method's conduction edges were within about 0.8 eV, as often high as low. MgO's was about 3 eV too low, and that of an oxide of Al and Ti 1.5 eV too high. So a change in the barrier for electrons between insulators was no better than predicting none.", "caveats": ["By our own rule, a cell is partly crystallised if its cations' strongest Bragg peak is over half a perfect crystal's. Glassy ones have 0.15 to 0.4 of it, and some lie between.", "The hybrid's gaps of these glasses can miss those of real films by about 2 eV either way. Silica's is 9.9 eV against a measured 8.9 (Afanas'ev and Stesmans, 2000), and MgO's barriers on GaN are 2.3 eV for holes and 0.1 for electrons, against a measured 1.2 and 2.8 (Supardan and colleagues, 2019)."], "against_photoemission": "This very pair wasn't compared. In the check's Al₂O₃ on 4H-SiC, the insulator's conduction edge over the channel's valence edge is 0.82 eV below one group's measured value, and the barrier for holes is 0.71 eV above one group's measured value. In the check's Al₂Hf₂O₇ on 4H-SiC, the insulator's conduction edge over the channel's valence edge is 0.24 eV below one group's measured value, and the barrier for holes is 1.01 eV above one group's measured value. In the check's SiO₂ on 4H-SiC, the insulator's conduction edge over the channel's valence edge is 0.13 eV above one group's measured value, and the barrier for holes is 0.88 eV above one group's measured value. This design may miss by another amount.", "quench_ps": 13.8, "partly_crystallised": false, "strongest_bragg_peak_of_the_cations": 0.322, "barriers_ev": {"electrons": 2.801, "holes": 2.617}, "r2scan_gap_at_one_k_point_ev": 2.365, "largest_force_left_ev_angstrom": 0.113, "structure_from_learned_potential": {"lattice_angstrom": [[9.228, 5.328, 0.0], [-9.228, 5.328, 0.0], [0.0, 0.0, 45.918]], "sites_fractional": [["Si", 0.0003, 0.5079, 0.5971], ["Si", 0.1636, 0.832, 0.5965], ["Si", 0.0038, 0.0023, 0.5955], ["Si", 0.1644, 0.3336, 0.5956], ["Si", 0.3339, 0.6685, 0.5967], ["Si", 0.3331, 0.176, 0.5962], ["Si", 0.5081, 0.5065, 0.5978], ["Si", 0.6701, 0.843, 0.5965], ["Si", 0.493, 0.9993, 0.597], ["Si", 0.6678, 0.3354, 0.5966], ["Si", 0.837, 0.6687, 0.5964], ["Si", 0.8336, 0.1678, 0.5968], ["C", 0.1684, 0.6694, 0.5824], ["C", 0.3291, 0.0037, 0.584], ["C", 0.1668, 0.1699, 0.5817], ["C", 0.3366, 0.5016, 0.5844], ["C", 0.4999, 0.8363, 0.5831], ["C", 0.5023, 0.3382, 0.5831], ["C", 0.671, 0.6736, 0.5842], ["C", 0.8372, 0.0045, 0.5824], ["C", 0.6641, 0.1656, 0.5841], ["C", 0.8328, 0.5019, 0.5823], ["C", 0.0003, 0.8333, 0.5828], ["C", 0.9988, 0.338, 0.5842], ["Si", 0.1669, 0.6671, 0.5418], ["Si", 0.3323, 0.0005, 0.5422], ["Si", 0.1667, 0.1671, 0.5413], ["Si", 0.3343, 0.5002, 0.5424], ["Si", 0.5, 0.834, 0.542], ["Si", 0.5003, 0.3344, 0.542], ["Si", 0.6674, 0.6678, 0.5422], ["Si", 0.8339, 0.0008, 0.5417], ["Si", 0.666, 0.1661, 0.5423], ["Si", 0.8333, 0.5004, 0.5417], ["Si", 0.9999, 0.8328, 0.5417], ["Si", 0.9995, 0.3342, 0.5423], ["C", 0.1667, 0.5, 0.5284], ["C", 0.3333, 0.8333, 0.5284], ["C", 0.1667, 1.0, 0.5284], ["C", 0.3333, 0.3333, 0.5284], ["C", 0.5, 0.6667, 0.5284], ["C", 0.5, 0.1667, 0.5284], ["C", 0.6667, 0.5, 0.5284], ["C", 0.8333, 0.8333, 0.5284], ["C", 0.6667, 1.0, 0.5284], ["C", 0.8333, 0.3333, 0.5284], ["C", 0.0, 0.6667, 0.5284], ["C", 0.0, 0.1667, 0.5284], ["Si", 0.1667, 0.5, 0.4871], ["Si", 0.3333, 0.8333, 0.4871], ["Si", 0.1667, 1.0, 0.4871], ["Si", 0.3333, 0.3333, 0.4871], ["Si", 0.5, 0.6667, 0.4871], ["Si", 0.5, 0.1667, 0.4871], ["Si", 0.6667, 0.5, 0.4871], ["Si", 0.8333, 0.8333, 0.4871], ["Si", 0.6667, 1.0, 0.4871], ["Si", 0.8333, 0.3333, 0.4871], ["Si", 0.0, 0.6667, 0.4871], ["Si", 0.0, 0.1667, 0.4871], ["C", 0.1667, 0.6667, 0.4734], ["C", 0.3333, 0.0, 0.4734], ["C", 0.1667, 0.1667, 0.4734], ["C", 0.3333, 0.5, 0.4734], ["C", 0.5, 0.8333, 0.4734], ["C", 0.5, 0.3333, 0.4734], ["C", 0.6667, 0.6667, 0.4734], ["C", 0.8333, 0.0, 0.4734], ["C", 0.6667, 0.1667, 0.4734], ["C", 0.8333, 0.5, 0.4734], ["C", 0.0, 0.8333, 0.4734], ["C", 0.0, 0.3333, 0.4734], ["Si", 0.1667, 0.6667, 0.4323], ["Si", 0.3333, 0.0, 0.4323], ["Si", 0.1667, 0.1667, 0.4323], ["Si", 0.3333, 0.5, 0.4323], ["Si", 0.5, 0.8333, 0.4323], ["Si", 0.5, 0.3333, 0.4323], ["Si", 0.6667, 0.6667, 0.4323], ["Si", 0.8333, 0.0, 0.4323], ["Si", 0.6667, 0.1667, 0.4323], ["Si", 0.8333, 0.5, 0.4323], ["Si", 0.0, 0.8333, 0.4323], ["Si", 0.0, 0.3333, 0.4323], ["C", 1.0, 0.5, 0.4187], ["C", 0.1667, 0.8333, 0.4187], ["C", 0.0, 0.0, 0.4187], ["C", 0.1667, 0.3333, 0.4187], ["C", 0.3333, 0.6667, 0.4187], ["C", 0.3333, 0.1667, 0.4187], ["C", 0.5, 0.5, 0.4187], ["C", 0.6667, 0.8333, 0.4187], ["C", 0.5, 1.0, 0.4187], ["C", 0.6667, 0.3333, 0.4187], ["C", 0.8333, 0.6667, 0.4187], ["C", 0.8333, 0.1667, 0.4187], ["Si", 1.0, 0.5, 0.3775], ["Si", 0.1667, 0.8333, 0.3775], ["Si", 0.0, 0.0, 0.3775], ["Si", 0.1667, 0.3333, 0.3775], ["Si", 0.3333, 0.6667, 0.3775], ["Si", 0.3333, 0.1667, 0.3775], ["Si", 0.5, 0.5, 0.3775], ["Si", 0.6667, 0.8333, 0.3775], ["Si", 0.5, 1.0, 0.3775], ["Si", 0.6667, 0.3333, 0.3775], ["Si", 0.8333, 0.6667, 0.3775], ["Si", 0.8333, 0.1667, 0.3775], ["C", 0.1667, 0.6667, 0.3637], ["C", 0.3333, 0.0, 0.3637], ["C", 0.1667, 0.1667, 0.3637], ["C", 0.3333, 0.5, 0.3637], ["C", 0.5, 0.8333, 0.3637], ["C", 0.5, 0.3333, 0.3637], ["C", 0.6667, 0.6667, 0.3637], ["C", 0.8333, 0.0, 0.3637], ["C", 0.6667, 0.1667, 0.3637], ["C", 0.8333, 0.5, 0.3637], ["C", 0.0, 0.8333, 0.3637], ["C", 0.0, 0.3333, 0.3637], ["H", 0.1667, 0.6667, 0.3404], ["H", 0.3333, 0.0, 0.3404], ["H", 0.1667, 0.1667, 0.3404], ["H", 0.3333, 0.5, 0.3404], ["H", 0.5, 0.8333, 0.3404], ["H", 0.5, 0.3333, 0.3404], ["H", 0.6667, 0.6667, 0.3404], ["H", 0.8333, 0.0, 0.3404], ["H", 0.6667, 0.1667, 0.3404], ["H", 0.8333, 0.5, 0.3404], ["H", 0.0, 0.8333, 0.3404], ["H", 0.0, 0.3333, 0.3404], ["Si", 0.0033, 0.5041, 0.0006], ["Si", 0.1669, 0.8341, 0.0002], ["Si", 0.0032, 0.9989, 0.9981], ["Si", 0.1652, 0.3351, 0.0002], ["Si", 0.3328, 0.6707, 0.9998], ["Si", 0.3328, 0.1725, 0.9969], ["Si", 0.5023, 0.5045, 0.0063], ["Si", 0.6728, 0.843, 0.9966], ["Si", 0.504, 0.0083, 0.9994], ["Si", 0.6713, 0.3369, 0.0008], ["Si", 0.8408, 0.6715, 0.9987], ["Si", 0.834, 0.172, 0.0007], ["C", 0.169, 0.6692, 0.0148], ["C", 0.3356, 0.0065, 0.0121], ["C", 0.168, 0.1696, 0.0123], ["C", 0.3346, 0.503, 0.0138], ["C", 0.5027, 0.8376, 0.0115], ["C", 0.5013, 0.336, 0.0127], ["C", 0.6701, 0.6726, 0.0116], ["C", 0.837, 0.0041, 0.0124], ["C", 0.6678, 0.1703, 0.0153], ["C", 0.8358, 0.5034, 0.0134], ["C", 0.0014, 0.8357, 0.0148], ["C", 0.0013, 0.3362, 0.0144], ["Si", 0.1669, 0.6673, 0.0551], ["Si", 0.3335, 0.0015, 0.054], ["Si", 0.1664, 0.1662, 0.0541], ["Si", 0.333, 0.5004, 0.0555], ["Si", 0.5008, 0.8347, 0.0539], ["Si", 0.4996, 0.3326, 0.0551], ["Si", 0.6681, 0.6689, 0.0547], ["Si", 0.834, 0.0005, 0.054], ["Si", 0.667, 0.1671, 0.0554], ["Si", 0.8346, 0.5009, 0.0547], ["Si", 0.0003, 0.8337, 0.0548], ["Si", 0.9998, 0.3334, 0.0551], ["C", 0.1667, 0.5, 0.0684], ["C", 0.3333, 0.8333, 0.0684], ["C", 0.1667, 1.0, 0.0684], ["C", 0.3333, 0.3333, 0.0684], ["C", 0.5, 0.6667, 0.0684], ["C", 0.5, 0.1667, 0.0684], ["C", 0.6667, 0.5, 0.0684], ["C", 0.8333, 0.8333, 0.0684], ["C", 0.6667, 1.0, 0.0684], ["C", 0.8333, 0.3333, 0.0684], ["C", 0.0, 0.6667, 0.0684], ["C", 0.0, 0.1667, 0.0684], ["Si", 0.1667, 0.5, 0.1097], ["Si", 0.3333, 0.8333, 0.1097], ["Si", 0.1667, 1.0, 0.1097], ["Si", 0.3333, 0.3333, 0.1097], ["Si", 0.5, 0.6667, 0.1097], ["Si", 0.5, 0.1667, 0.1097], ["Si", 0.6667, 0.5, 0.1097], ["Si", 0.8333, 0.8333, 0.1097], ["Si", 0.6667, 1.0, 0.1097], ["Si", 0.8333, 0.3333, 0.1097], ["Si", 0.0, 0.6667, 0.1097], ["Si", 0.0, 0.1667, 0.1097], ["C", 0.1667, 0.6667, 0.1234], ["C", 0.3333, 0.0, 0.1234], ["C", 0.1667, 0.1667, 0.1234], ["C", 0.3333, 0.5, 0.1234], ["C", 0.5, 0.8333, 0.1234], ["C", 0.5, 0.3333, 0.1234], ["C", 0.6667, 0.6667, 0.1234], ["C", 0.8333, 0.0, 0.1234], ["C", 0.6667, 0.1667, 0.1234], ["C", 0.8333, 0.5, 0.1234], ["C", 0.0, 0.8333, 0.1234], ["C", 0.0, 0.3333, 0.1234], ["Si", 0.1667, 0.6667, 0.1645], ["Si", 0.3333, 0.0, 0.1645], ["Si", 0.1667, 0.1667, 0.1645], ["Si", 0.3333, 0.5, 0.1645], ["Si", 0.5, 0.8333, 0.1645], ["Si", 0.5, 0.3333, 0.1645], ["Si", 0.6667, 0.6667, 0.1645], ["Si", 0.8333, 0.0, 0.1645], ["Si", 0.6667, 0.1667, 0.1645], ["Si", 0.8333, 0.5, 0.1645], ["Si", 0.0, 0.8333, 0.1645], ["Si", 0.0, 0.3333, 0.1645], ["C", 1.0, 0.5, 0.1781], ["C", 0.1667, 0.8333, 0.1781], ["C", 0.0, 0.0, 0.1781], ["C", 0.1667, 0.3333, 0.1781], ["C", 0.3333, 0.6667, 0.1781], ["C", 0.3333, 0.1667, 0.1781], ["C", 0.5, 0.5, 0.1781], ["C", 0.6667, 0.8333, 0.1781], ["C", 0.5, 1.0, 0.1781], ["C", 0.6667, 0.3333, 0.1781], ["C", 0.8333, 0.6667, 0.1781], ["C", 0.8333, 0.1667, 0.1781], ["Si", 1.0, 0.5, 0.2193], ["Si", 0.1667, 0.8333, 0.2193], ["Si", 0.0, 0.0, 0.2193], ["Si", 0.1667, 0.3333, 0.2193], ["Si", 0.3333, 0.6667, 0.2193], ["Si", 0.3333, 0.1667, 0.2193], ["Si", 0.5, 0.5, 0.2193], ["Si", 0.6667, 0.8333, 0.2193], ["Si", 0.5, 1.0, 0.2193], ["Si", 0.6667, 0.3333, 0.2193], ["Si", 0.8333, 0.6667, 0.2193], ["Si", 0.8333, 0.1667, 0.2193], ["C", 0.1667, 0.6667, 0.2331], ["C", 0.3333, 0.0, 0.2331], ["C", 0.1667, 0.1667, 0.2331], ["C", 0.3333, 0.5, 0.2331], ["C", 0.5, 0.8333, 0.2331], ["C", 0.5, 0.3333, 0.2331], ["C", 0.6667, 0.6667, 0.2331], ["C", 0.8333, 0.0, 0.2331], ["C", 0.6667, 0.1667, 0.2331], ["C", 0.8333, 0.5, 0.2331], ["C", 0.0, 0.8333, 0.2331], ["C", 0.0, 0.3333, 0.2331], ["H", 0.1667, 0.6667, 0.2564], ["H", 0.3333, 0.0, 0.2564], ["H", 0.1667, 0.1667, 0.2564], ["H", 0.3333, 0.5, 0.2564], ["H", 0.5, 0.8333, 0.2564], ["H", 0.5, 0.3333, 0.2564], ["H", 0.6667, 0.6667, 0.2564], ["H", 0.8333, 0.0, 0.2564], ["H", 0.6667, 0.1667, 0.2564], ["H", 0.8333, 0.5, 0.2564], ["H", 0.0, 0.8333, 0.2564], ["H", 0.0, 0.3333, 0.2564], ["O", 0.0966, 0.805, 0.8224], ["O", 0.9997, 0.533, 0.6318], ["Si", 0.7461, 0.391, 0.8019], ["O", 0.3822, 0.5138, 0.8206], ["O", 0.0013, 0.8207, 0.6804], ["Si", 0.9659, 0.1351, 0.8145], ["Al", 0.168, 0.6995, 0.7144], ["O", 0.2737, 0.0105, 0.9222], ["O", 0.4996, 0.1935, 0.682], ["O", 0.4039, 0.2958, 0.7229], ["Si", 0.1952, 0.8996, 0.8954], ["O", 0.4476, 0.6276, 0.7699], ["O", 0.1756, 0.9934, 0.8694], ["O", 0.5451, 0.8341, 0.9151], ["Si", 0.2424, 0.2602, 0.6516], ["Si", 0.4036, 0.5261, 0.8549], ["Al", 0.6651, 0.0829, 0.8326], ["Al", 0.4925, 0.5484, 0.6697], ["O", 0.8158, 0.183, 0.9655], ["O", 0.1579, 0.3159, 0.6312], ["O", 0.3336, 0.6739, 0.6319], ["O", 0.3086, 0.6454, 0.9648], ["O", 0.2927, 0.8343, 0.885], ["O", 0.3406, 0.2028, 0.9617], ["O", 0.9936, 0.1219, 0.7806], ["O", 0.5121, 0.0135, 0.8128], ["Al", 0.8438, 0.6927, 0.8954], ["O", 0.6899, 0.349, 0.7223], ["Si", 0.548, 0.4501, 0.9009], ["O", 0.2799, 0.6379, 0.7299], ["O", 0.0138, 0.5218, 0.7262], ["O", 0.9945, 0.9821, 0.7261], ["Si", 0.762, 0.0109, 0.6534], ["O", 0.0634, 0.0846, 0.8344], ["Al", 0.8523, 0.5199, 0.7166], ["O", 0.6509, 0.0238, 0.6764], ["O", 0.6685, 0.3231, 0.9653], ["O", 0.4587, 0.9814, 0.6326], ["O", 0.68, 0.8696, 0.6318], ["O", 0.2068, 0.2085, 0.9081], ["O", 0.3211, 0.3935, 0.6758], ["Al", 0.2048, 0.1844, 0.8643], ["O", 0.1673, 0.3604, 0.9651], ["Si", 0.9631, 0.6562, 0.8349], ["Al", 0.2596, 0.3997, 0.9075], ["Al", 0.1203, 0.4545, 0.7429], ["O", 0.8486, 0.5602, 0.8091], ["O", 0.6182, 0.0254, 0.8702], ["O", 0.808, 0.3492, 0.7739], ["O", 0.8781, 0.2633, 0.8761], ["Si", 0.9995, 0.6574, 0.6554], ["O", 0.353, 0.8279, 0.7726], ["O", 0.473, 0.274, 0.9075], ["Si", 0.7486, 0.13, 0.8942], ["Si", 0.6735, 0.184, 0.9517], ["O", 0.6691, 0.3417, 0.6317], ["O", 0.7958, 0.0443, 0.8221], ["O", 0.8229, 0.154, 0.7353], ["Al", 0.4533, 0.8291, 0.8842], ["O", 0.7845, 0.7965, 0.9131], ["O", 0.8483, 0.6593, 0.6334], ["O", 0.3068, 0.049, 0.7926], ["O", 0.8833, 0.6956, 0.8594], ["Al", 0.2922, 0.783, 0.6529], ["Si", 0.9308, 0.3584, 0.8461], ["Al", 0.1847, 0.9933, 0.828], ["Si", 0.3281, 0.4796, 0.7874], ["O", 0.4227, 0.6766, 0.8652], ["O", 0.1554, 0.8228, 0.9657], ["O", 0.0208, 0.5026, 0.9651], ["O", 0.8612, 0.5355, 0.6767], ["O", 0.0213, 0.0027, 0.6301], ["O", 0.0316, 0.7893, 0.9108], ["O", 0.8078, 0.0432, 0.9129], ["Si", 0.4154, 0.7421, 0.7538], ["O", 0.0128, 0.984, 0.9633], ["O", 0.1463, 0.8388, 0.7272], ["O", 0.7165, 0.5198, 0.9063], ["O", 0.5295, 0.0379, 0.9642], ["O", 0.5395, 0.5186, 0.6337], ["O", 0.1626, 0.143, 0.6783], ["Al", 0.7084, 0.4917, 0.6527], ["O", 0.2524, 0.3808, 0.8684], ["O", 0.5798, 0.3386, 0.7997], ["O", 0.8542, 0.6813, 0.9641], ["O", 0.6788, 0.1932, 0.9171], ["Al", 0.5425, 0.8563, 0.698], ["O", 0.4392, 0.4866, 0.9198], ["Si", 0.9972, 0.8343, 0.7189], ["O", 0.5307, 0.7095, 0.6817], ["Al", 0.5059, 0.0525, 0.668], ["O", 0.3903, 0.8783, 0.6846], ["O", 0.8613, 0.6796, 0.7277], ["O", 0.3303, 0.2032, 0.6319], ["Al", 0.007, 0.9759, 0.6673], ["O", 0.8285, 0.1534, 0.6325], ["O", 0.0039, 0.5316, 0.8478], ["Al", 0.3948, 0.2471, 0.8013], ["Si", 0.4261, 0.9976, 0.7831], ["O", 0.1384, 0.6725, 0.676], ["O", 0.327, 0.1928, 0.8368], ["O", 0.1643, 0.4841, 0.9176], ["Al", 0.0108, 0.8279, 0.9485], ["O", 0.5302, 0.101, 0.7574], ["O", 0.6889, 0.8564, 0.9617], ["O", 0.1526, 0.8107, 0.6332], ["O", 0.8618, 0.9927, 0.6761], ["Al", 0.9593, 0.1168, 0.7437], ["Si", 0.1629, 0.504, 0.9516], ["Al", 0.2448, 0.2729, 0.7089], ["O", 0.3288, 0.3337, 0.7795], ["Al", 0.7115, 0.2133, 0.7487], ["O", 0.5975, 0.4702, 0.6843], ["Si", 0.7041, 0.876, 0.9257], ["Si", 0.5414, 0.3197, 0.705], ["O", 0.5499, 0.8553, 0.7347], ["Si", 0.3264, 0.1783, 0.9262], ["O", 0.5275, 0.4911, 0.8668], ["O", 0.7646, 0.2909, 0.8299], ["O", 0.1161, 0.2949, 0.7277], ["O", 0.0183, 0.3016, 0.8266], ["O", 0.1752, 0.4668, 0.7782]]}, "structure_after_r2scan": {"lattice_angstrom": [[9.228, 5.328, 0.0], [-9.228, 5.328, 0.0], [0.0, 0.0, 45.918]], "sites_fractional": [["Si", 0.9982, 0.5035, 0.5972], ["Si", 0.1627, 0.8283, 0.5969], ["Si", 0.0023, 0.9983, 0.5957], ["Si", 0.1625, 0.3291, 0.5961], ["Si", 0.3324, 0.6644, 0.5969], ["Si", 0.3316, 0.1717, 0.5963], ["Si", 0.5055, 0.5016, 0.5979], ["Si", 0.6681, 0.8385, 0.5966], ["Si", 0.4927, 0.9962, 0.5969], ["Si", 0.6656, 0.3305, 0.5965], ["Si", 0.8346, 0.6641, 0.5967], ["Si", 0.8314, 0.1633, 0.5972], ["C", 0.1671, 0.6659, 0.5826], ["C", 0.3282, 0.0004, 0.5841], ["C", 0.1653, 0.1662, 0.5818], ["C", 0.3345, 0.4975, 0.5846], ["C", 0.4986, 0.8326, 0.5831], ["C", 0.5006, 0.3343, 0.5831], ["C", 0.6688, 0.6695, 0.5844], ["C", 0.8359, 0.0008, 0.5826], ["C", 0.6636, 0.1626, 0.5839], ["C", 0.831, 0.4981, 0.5824], ["C", 0.9987, 0.8295, 0.5831], ["C", 0.9973, 0.334, 0.5845], ["Si", 0.1667, 0.6666, 0.5419], ["Si", 0.3319, 0.9998, 0.5423], ["Si", 0.1665, 0.1666, 0.5415], ["Si", 0.3339, 0.4994, 0.5425], ["Si", 0.4997, 0.8333, 0.5421], ["Si", 0.5, 0.3337, 0.5421], ["Si", 0.6672, 0.6671, 0.5424], ["Si", 0.8339, 0.0003, 0.5419], ["Si", 0.6659, 0.1656, 0.5423], ["Si", 0.8329, 0.4997, 0.5418], ["Si", 0.9997, 0.8321, 0.5419], ["Si", 0.9992, 0.3335, 0.5425], ["C", 0.1667, 0.5, 0.5284], ["C", 0.3333, 0.8333, 0.5284], ["C", 0.1667, 1.0, 0.5284], ["C", 0.3333, 0.3333, 0.5284], ["C", 0.5, 0.6667, 0.5284], ["C", 0.5, 0.1667, 0.5284], ["C", 0.6667, 0.5, 0.5284], ["C", 0.8333, 0.8333, 0.5284], ["C", 0.6667, 1.0, 0.5284], ["C", 0.8333, 0.3333, 0.5284], ["C", 0.0, 0.6667, 0.5284], ["C", 0.0, 0.1667, 0.5284], ["Si", 0.1667, 0.5, 0.4871], ["Si", 0.3333, 0.8333, 0.4871], ["Si", 0.1667, 1.0, 0.4871], ["Si", 0.3333, 0.3333, 0.4871], ["Si", 0.5, 0.6667, 0.4871], ["Si", 0.5, 0.1667, 0.4871], ["Si", 0.6667, 0.5, 0.4871], ["Si", 0.8333, 0.8333, 0.4871], ["Si", 0.6667, 1.0, 0.4871], ["Si", 0.8333, 0.3333, 0.4871], ["Si", 0.0, 0.6667, 0.4871], ["Si", 0.0, 0.1667, 0.4871], ["C", 0.1667, 0.6667, 0.4734], ["C", 0.3333, 0.0, 0.4734], ["C", 0.1667, 0.1667, 0.4734], ["C", 0.3333, 0.5, 0.4734], ["C", 0.5, 0.8333, 0.4734], ["C", 0.5, 0.3333, 0.4734], ["C", 0.6667, 0.6667, 0.4734], ["C", 0.8333, 0.0, 0.4734], ["C", 0.6667, 0.1667, 0.4734], ["C", 0.8333, 0.5, 0.4734], ["C", 0.0, 0.8333, 0.4734], ["C", 0.0, 0.3333, 0.4734], ["Si", 0.1667, 0.6667, 0.4323], ["Si", 0.3333, 0.0, 0.4323], ["Si", 0.1667, 0.1667, 0.4323], ["Si", 0.3333, 0.5, 0.4323], ["Si", 0.5, 0.8333, 0.4323], ["Si", 0.5, 0.3333, 0.4323], ["Si", 0.6667, 0.6667, 0.4323], ["Si", 0.8333, 0.0, 0.4323], ["Si", 0.6667, 0.1667, 0.4323], ["Si", 0.8333, 0.5, 0.4323], ["Si", 0.0, 0.8333, 0.4323], ["Si", 0.0, 0.3333, 0.4323], ["C", 1.0, 0.5, 0.4187], ["C", 0.1667, 0.8333, 0.4187], ["C", 0.0, 0.0, 0.4187], ["C", 0.1667, 0.3333, 0.4187], ["C", 0.3333, 0.6667, 0.4187], ["C", 0.3333, 0.1667, 0.4187], ["C", 0.5, 0.5, 0.4187], ["C", 0.6667, 0.8333, 0.4187], ["C", 0.5, 1.0, 0.4187], ["C", 0.6667, 0.3333, 0.4187], ["C", 0.8333, 0.6667, 0.4187], ["C", 0.8333, 0.1667, 0.4187], ["Si", 1.0, 0.5, 0.3775], ["Si", 0.1667, 0.8333, 0.3775], ["Si", 0.0, 0.0, 0.3775], ["Si", 0.1667, 0.3333, 0.3775], ["Si", 0.3333, 0.6667, 0.3775], ["Si", 0.3333, 0.1667, 0.3775], ["Si", 0.5, 0.5, 0.3775], ["Si", 0.6667, 0.8333, 0.3775], ["Si", 0.5, 1.0, 0.3775], ["Si", 0.6667, 0.3333, 0.3775], ["Si", 0.8333, 0.6667, 0.3775], ["Si", 0.8333, 0.1667, 0.3775], ["C", 0.1667, 0.6667, 0.3637], ["C", 0.3333, 0.0, 0.3637], ["C", 0.1667, 0.1667, 0.3637], ["C", 0.3333, 0.5, 0.3637], ["C", 0.5, 0.8333, 0.3637], ["C", 0.5, 0.3333, 0.3637], ["C", 0.6667, 0.6667, 0.3637], ["C", 0.8333, 0.0, 0.3637], ["C", 0.6667, 0.1667, 0.3637], ["C", 0.8333, 0.5, 0.3637], ["C", 0.0, 0.8333, 0.3637], ["C", 0.0, 0.3333, 0.3637], ["H", 0.1667, 0.6667, 0.3404], ["H", 0.3333, 0.0, 0.3404], ["H", 0.1667, 0.1667, 0.3404], ["H", 0.3333, 0.5, 0.3404], ["H", 0.5, 0.8333, 0.3404], ["H", 0.5, 0.3333, 0.3404], ["H", 0.6667, 0.6667, 0.3404], ["H", 0.8333, 0.0, 0.3404], ["H", 0.6667, 0.1667, 0.3404], ["H", 0.8333, 0.5, 0.3404], ["H", 0.0, 0.8333, 0.3404], ["H", 0.0, 0.3333, 0.3404], ["Si", 0.0024, 0.5011, 0.0005], ["Si", 0.165, 0.8308, 0.0005], ["Si", 0.0015, 0.9959, 0.9983], ["Si", 0.1642, 0.3317, 0.0006], ["Si", 0.331, 0.6672, 0.9998], ["Si", 0.3311, 0.1683, 0.9972], ["Si", 0.5011, 0.5018, 0.0065], ["Si", 0.6709, 0.8383, 0.9972], ["Si", 0.5023, 0.0044, 0.9995], ["Si", 0.6699, 0.3337, 0.0006], ["Si", 0.8386, 0.6678, 0.9994], ["Si", 0.8327, 0.1688, 0.0008], ["C", 0.1679, 0.6667, 0.0148], ["C", 0.3342, 0.0032, 0.0122], ["C", 0.1667, 0.1665, 0.0124], ["C", 0.3336, 0.5004, 0.014], ["C", 0.501, 0.8342, 0.0115], ["C", 0.5002, 0.3333, 0.0126], ["C", 0.6689, 0.6696, 0.0123], ["C", 0.8356, 0.0014, 0.0124], ["C", 0.6665, 0.1674, 0.0153], ["C", 0.8346, 0.5001, 0.0134], ["C", 0.0, 0.8332, 0.015], ["C", 0.9999, 0.3333, 0.0145], ["Si", 0.1667, 0.6669, 0.055], ["Si", 0.3331, 0.0008, 0.0539], ["Si", 0.166, 0.1655, 0.0541], ["Si", 0.3329, 0.5001, 0.0555], ["Si", 0.5002, 0.8339, 0.0538], ["Si", 0.4996, 0.3323, 0.0551], ["Si", 0.6677, 0.6681, 0.0549], ["Si", 0.8338, 0.0002, 0.0539], ["Si", 0.6668, 0.1667, 0.0553], ["Si", 0.8345, 0.5001, 0.0546], ["Si", 0.0001, 0.8332, 0.0549], ["Si", 0.9994, 0.3327, 0.055], ["C", 0.1667, 0.5, 0.0684], ["C", 0.3333, 0.8333, 0.0684], ["C", 0.1667, 1.0, 0.0684], ["C", 0.3333, 0.3333, 0.0684], ["C", 0.5, 0.6667, 0.0684], ["C", 0.5, 0.1667, 0.0684], ["C", 0.6667, 0.5, 0.0684], ["C", 0.8333, 0.8333, 0.0684], ["C", 0.6667, 1.0, 0.0684], ["C", 0.8333, 0.3333, 0.0684], ["C", 0.0, 0.6667, 0.0684], ["C", 0.0, 0.1667, 0.0684], ["Si", 0.1667, 0.5, 0.1097], ["Si", 0.3333, 0.8333, 0.1097], ["Si", 0.1667, 1.0, 0.1097], ["Si", 0.3333, 0.3333, 0.1097], ["Si", 0.5, 0.6667, 0.1097], ["Si", 0.5, 0.1667, 0.1097], ["Si", 0.6667, 0.5, 0.1097], ["Si", 0.8333, 0.8333, 0.1097], ["Si", 0.6667, 1.0, 0.1097], ["Si", 0.8333, 0.3333, 0.1097], ["Si", 0.0, 0.6667, 0.1097], ["Si", 0.0, 0.1667, 0.1097], ["C", 0.1667, 0.6667, 0.1234], ["C", 0.3333, 0.0, 0.1234], ["C", 0.1667, 0.1667, 0.1234], ["C", 0.3333, 0.5, 0.1234], ["C", 0.5, 0.8333, 0.1234], ["C", 0.5, 0.3333, 0.1234], ["C", 0.6667, 0.6667, 0.1234], ["C", 0.8333, 0.0, 0.1234], ["C", 0.6667, 0.1667, 0.1234], ["C", 0.8333, 0.5, 0.1234], ["C", 0.0, 0.8333, 0.1234], ["C", 0.0, 0.3333, 0.1234], ["Si", 0.1667, 0.6667, 0.1645], ["Si", 0.3333, 0.0, 0.1645], ["Si", 0.1667, 0.1667, 0.1645], ["Si", 0.3333, 0.5, 0.1645], ["Si", 0.5, 0.8333, 0.1645], ["Si", 0.5, 0.3333, 0.1645], ["Si", 0.6667, 0.6667, 0.1645], ["Si", 0.8333, 0.0, 0.1645], ["Si", 0.6667, 0.1667, 0.1645], ["Si", 0.8333, 0.5, 0.1645], ["Si", 0.0, 0.8333, 0.1645], ["Si", 0.0, 0.3333, 0.1645], ["C", 1.0, 0.5, 0.1781], ["C", 0.1667, 0.8333, 0.1781], ["C", 0.0, 0.0, 0.1781], ["C", 0.1667, 0.3333, 0.1781], ["C", 0.3333, 0.6667, 0.1781], ["C", 0.3333, 0.1667, 0.1781], ["C", 0.5, 0.5, 0.1781], ["C", 0.6667, 0.8333, 0.1781], ["C", 0.5, 1.0, 0.1781], ["C", 0.6667, 0.3333, 0.1781], ["C", 0.8333, 0.6667, 0.1781], ["C", 0.8333, 0.1667, 0.1781], ["Si", 1.0, 0.5, 0.2193], ["Si", 0.1667, 0.8333, 0.2193], ["Si", 0.0, 0.0, 0.2193], ["Si", 0.1667, 0.3333, 0.2193], ["Si", 0.3333, 0.6667, 0.2193], ["Si", 0.3333, 0.1667, 0.2193], ["Si", 0.5, 0.5, 0.2193], ["Si", 0.6667, 0.8333, 0.2193], ["Si", 0.5, 1.0, 0.2193], ["Si", 0.6667, 0.3333, 0.2193], ["Si", 0.8333, 0.6667, 0.2193], ["Si", 0.8333, 0.1667, 0.2193], ["C", 0.1667, 0.6667, 0.2331], ["C", 0.3333, 0.0, 0.2331], ["C", 0.1667, 0.1667, 0.2331], ["C", 0.3333, 0.5, 0.2331], ["C", 0.5, 0.8333, 0.2331], ["C", 0.5, 0.3333, 0.2331], ["C", 0.6667, 0.6667, 0.2331], ["C", 0.8333, 0.0, 0.2331], ["C", 0.6667, 0.1667, 0.2331], ["C", 0.8333, 0.5, 0.2331], ["C", 0.0, 0.8333, 0.2331], ["C", 0.0, 0.3333, 0.2331], ["H", 0.1667, 0.6667, 0.2564], ["H", 0.3333, 0.0, 0.2564], ["H", 0.1667, 0.1667, 0.2564], ["H", 0.3333, 0.5, 0.2564], ["H", 0.5, 0.8333, 0.2564], ["H", 0.5, 0.3333, 0.2564], ["H", 0.6667, 0.6667, 0.2564], ["H", 0.8333, 0.0, 0.2564], ["H", 0.6667, 0.1667, 0.2564], ["H", 0.8333, 0.5, 0.2564], ["H", 0.0, 0.8333, 0.2564], ["H", 0.0, 0.3333, 0.2564], ["O", 0.0906, 0.7796, 0.8237], ["O", 0.995, 0.5262, 0.6319], ["Si", 0.7373, 0.3656, 0.8027], ["O", 0.3715, 0.4937, 0.8205], ["O", 0.9912, 0.8027, 0.68], ["Si", 0.9563, 0.1066, 0.8151], ["Al", 0.1536, 0.6742, 0.715], ["O", 0.2677, 0.9951, 0.923], ["O", 0.4868, 0.1725, 0.6826], ["O", 0.3933, 0.2771, 0.7233], ["Si", 0.1903, 0.8806, 0.8966], ["O", 0.436, 0.5999, 0.7692], ["O", 0.1686, 0.9716, 0.8704], ["O", 0.5399, 0.807, 0.9153], ["Si", 0.2336, 0.2454, 0.6517], ["Si", 0.3941, 0.5049, 0.8547], ["Al", 0.6571, 0.0565, 0.8333], ["Al", 0.4831, 0.5316, 0.67], ["O", 0.8137, 0.178, 0.9656], ["O", 0.1536, 0.3075, 0.6317], ["O", 0.3295, 0.6649, 0.6321], ["O", 0.3057, 0.6383, 0.9647], ["O", 0.2885, 0.8148, 0.8871], ["O", 0.3373, 0.1935, 0.9618], ["O", 0.9798, 0.0936, 0.781], ["O", 0.5054, 0.9869, 0.8131], ["Al", 0.8401, 0.6735, 0.8968], ["O", 0.6779, 0.3279, 0.7225], ["Si", 0.539, 0.4318, 0.9008], ["O", 0.2661, 0.6135, 0.7302], ["O", 0.0002, 0.4972, 0.7261], ["O", 0.9837, 0.9599, 0.726], ["Si", 0.7581, 0.0023, 0.6536], ["O", 0.0554, 0.058, 0.8348], ["Al", 0.8398, 0.4976, 0.7164], ["O", 0.6451, 0.0096, 0.6769], ["O", 0.6663, 0.3166, 0.9652], ["O", 0.4607, 0.9779, 0.6321], ["O", 0.6773, 0.8618, 0.6319], ["O", 0.198, 0.19, 0.9087], ["O", 0.3118, 0.3776, 0.6764], ["Al", 0.1979, 0.1623, 0.8649], ["O", 0.1656, 0.3543, 0.9655], ["Si", 0.9573, 0.63, 0.8359], ["Al", 0.2494, 0.3811, 0.9076], ["Al", 0.1064, 0.4302, 0.7434], ["O", 0.8404, 0.5342, 0.8104], ["O", 0.6101, 0.0033, 0.8711], ["O", 0.7968, 0.3249, 0.7743], ["O", 0.8735, 0.2399, 0.8765], ["Si", 0.9895, 0.646, 0.6559], ["O", 0.3437, 0.8021, 0.7733], ["O", 0.465, 0.2557, 0.9075], ["Si", 0.7408, 0.1108, 0.8947], ["Si", 0.6713, 0.1774, 0.9517], ["O", 0.6648, 0.333, 0.6316], ["O", 0.7879, 0.0162, 0.824], ["O", 0.8101, 0.129, 0.7359], ["Al", 0.4471, 0.8068, 0.8849], ["O", 0.7891, 0.7852, 0.9144], ["O", 0.8425, 0.6503, 0.6337], ["O", 0.2984, 0.0231, 0.794], ["O", 0.8797, 0.6682, 0.8611], ["Al", 0.28, 0.7652, 0.6535], ["Si", 0.9243, 0.3322, 0.8461], ["Al", 0.1758, 0.9679, 0.8291], ["Si", 0.3172, 0.4543, 0.7875], ["O", 0.4132, 0.6553, 0.8653], ["O", 0.1499, 0.8167, 0.9662], ["O", 0.0198, 0.4971, 0.9651], ["O", 0.8509, 0.5201, 0.6767], ["O", 0.0213, 0.9979, 0.6304], ["O", 0.0277, 0.7714, 0.912], ["O", 0.7988, 0.0256, 0.9141], ["Si", 0.4041, 0.7165, 0.7537], ["O", 0.0102, 0.9782, 0.9635], ["O", 0.1345, 0.8156, 0.7271], ["O", 0.7062, 0.5036, 0.9078], ["O", 0.5275, 0.0321, 0.9642], ["O", 0.5358, 0.5094, 0.634], ["O", 0.1567, 0.1267, 0.6784], ["Al", 0.6994, 0.4807, 0.6527], ["O", 0.2436, 0.359, 0.8685], ["O", 0.571, 0.3133, 0.8013], ["O", 0.8503, 0.675, 0.9648], ["O", 0.6755, 0.1811, 0.917], ["Al", 0.5346, 0.8394, 0.6978], ["O", 0.429, 0.4671, 0.9194], ["Si", 0.9859, 0.8124, 0.7189], ["O", 0.5288, 0.6946, 0.682], ["Al", 0.4998, 0.0369, 0.6679], ["O", 0.3842, 0.8621, 0.6841], ["O", 0.8499, 0.6576, 0.7275], ["O", 0.3277, 0.1964, 0.6321], ["Al", 0.0004, 0.961, 0.6672], ["O", 0.8227, 0.1456, 0.633], ["O", 0.999, 0.5052, 0.8481], ["Al", 0.386, 0.2218, 0.8022], ["Si", 0.4167, 0.9717, 0.7838], ["O", 0.1274, 0.6565, 0.6765], ["O", 0.319, 0.1694, 0.8376], ["O", 0.1596, 0.4713, 0.9175], ["Al", 0.0053, 0.8207, 0.9489], ["O", 0.5188, 0.077, 0.7581], ["O", 0.6847, 0.844, 0.9623], ["O", 0.15, 0.8037, 0.6338], ["O", 0.8588, 0.9832, 0.676], ["Al", 0.9476, 0.0927, 0.744], ["Si", 0.1609, 0.4964, 0.9515], ["Al", 0.2347, 0.2541, 0.7092], ["O", 0.3185, 0.3078, 0.7806], ["Al", 0.6993, 0.1896, 0.7491], ["O", 0.5864, 0.4507, 0.6845], ["Si", 0.7, 0.8576, 0.9265], ["Si", 0.5303, 0.3006, 0.7052], ["O", 0.5372, 0.8311, 0.7346], ["Si", 0.3197, 0.1627, 0.9267], ["O", 0.5193, 0.4715, 0.8667], ["O", 0.7577, 0.2645, 0.8302], ["O", 0.1038, 0.2717, 0.7281], ["O", 0.0108, 0.2743, 0.8267], ["O", 0.1638, 0.4415, 0.7784]]}, "definitions": "The barrier for holes is the channel's valence edge less the insulator's, and that for electrons is the insulator's conduction edge less the channel's. By our own rule, the glass's valence edge passes over one filled level for every 20 anions, which in oxides usually puts it 0.2 to 0.7 eV under the highest, and with nitrogen can put it further. Its conduction edge passes over up to as many empty levels that are spread over fewer than ten atoms.", "run_times": ["r²SCAN and HSE06 on the channel's crystal (8 atoms): 8 s on 16 vCPUs (Intel Xeon).", "melt, quench and vibrations of the glass with PET-MAD, 6 runs (121 atoms): 1,973 to 2,787 s each on 4 vCPUs (AMD EPYC).", "r²SCAN relaxation of the glass in the DFT code, 6 runs (121 atoms): 88 to 274 s each on 16 vCPUs (AMD EPYC).", "levels of the glass in the DFT code, once with HSE06 and twice with dielectric-dependent PBE0, 6 runs (121 atoms): 221 to 248 s each on 16 vCPUs (AMD EPYC).", "melt and quench of the insulator on the channel with PET-MAD, 10 runs (290 atoms): 1,175 to 1,760 s each on 16 vCPUs (AMD EPYC).", "r²SCAN relaxation of the stack in the DFT code, 10 runs (386 atoms): 161 to 604 s each on 16 vCPUs (AMD EPYC, Intel Xeon)."]}